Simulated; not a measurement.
{"formula": "HfZr2Se6", "space_group": "P-3m1", "property": "infrared spectrum", "method": {"name": "r²SCAN+rVV10, from the harmonic vibrations at Γ and the Born charges, with the response to a field in r²SCAN", "program": "dft", "known_error": "In our tests of r²SCAN on 200 measured infrared and Raman lines of 41 crystals, half of the frequencies were within 1.6% and nine in ten within 7%, soft ones worst, but no intensity was compared with a measurement."}, "notes": ["By symmetry, the optical modes are 4A1g + 4Eg, seen in Raman spectra alone; and 4A2u + 4Eu, seen in infrared spectra alone.", "Only a few kinds of bond are examined in naming a mode's motion, so it may also stretch others.", "The lines are at their harmonic, transverse frequencies. Stability away from Γ wasn't calculated. Intensities are areas, averaged over directions and for a mole of the formula as it's written. A relative one has the largest as 100, and is null where symmetry forbids the line. Brackets give the direction of the field that is absorbed. Only the main shares of the kinetic energy are given.", "The values leave out spin–orbit coupling.", "The remaining notes are on the crystal's structure and ground state.", "With spin–orbit coupling a gap in r²SCAN+rVV10 is usually too narrow, so it needn't be nearer the real one than the gap without."], "caution": "Some of these results are doubtful; see the notes after them.", "values": {"infrared_active_lines": 8, "strongest_line_cm-1": 117, "its_intensity_km_per_mol": 3051, "total_intensity_km_per_mol": 4677, "highest_polar_longitudinal_frequency_cm-1": 266, "lines": [{"frequency_cm-1": 19, "symmetry": "Eu (⊥ c)", "relative_intensity": 0, "raman_active": false, "kinetic_energy": "Se 51%, Hf 33%, Zr 15%"}, {"frequency_cm-1": 22, "symmetry": "Eg", "relative_intensity": null, "raman_active": true, "kinetic_energy": "Se 62%, Zr 38%"}, {"frequency_cm-1": 36, "symmetry": "A2u (∥ c)", "relative_intensity": 0, "raman_active": false, "kinetic_energy": "Se 52%, Hf 33%"}, {"frequency_cm-1": 40, "symmetry": "A1g", "relative_intensity": null, "raman_active": true, "kinetic_energy": "Se 63%, Zr 37%"}, {"frequency_cm-1": 107, "symmetry": "Eu (⊥ c)", "relative_intensity": 48, "raman_active": false, "kinetic_energy": "Se 54%, Hf 45%", "motion": "stretches Hf–Se"}, {"frequency_cm-1": 117, "symmetry": "Eu (⊥ c)", "relative_intensity": 100, "raman_active": false, "kinetic_energy": "Zr 62%, Se 37%", "motion": "stretches Zr–Se"}, {"frequency_cm-1": 119, "symmetry": "Eg", "relative_intensity": null, "raman_active": true, "kinetic_energy": "Zr 62%, Se 38%", "motion": "stretches Zr–Se"}, {"frequency_cm-1": 147, "symmetry": "Eu (⊥ c)", "relative_intensity": 0, "raman_active": false, "kinetic_energy": "Se 100%"}, {"frequency_cm-1": 148, "symmetry": "Eg", "relative_intensity": null, "raman_active": true, "kinetic_energy": "Se 100%"}, {"frequency_cm-1": 152, "symmetry": "Eg", "relative_intensity": null, "raman_active": true, "kinetic_energy": "Se 100%", "motion": "stretches Hf–Se"}, {"frequency_cm-1": 192, "symmetry": "A2u (∥ c)", "relative_intensity": 0, "raman_active": false, "kinetic_energy": "Se 100%"}, {"frequency_cm-1": 194, "symmetry": "A1g", "relative_intensity": null, "raman_active": true, "kinetic_energy": "Se 100%"}, {"frequency_cm-1": 199, "symmetry": "A1g", "relative_intensity": null, "raman_active": true, "kinetic_energy": "Se 100%", "motion": "stretches Hf–Se"}, {"frequency_cm-1": 224, "symmetry": "A2u (∥ c)", "relative_intensity": 2, "raman_active": false, "kinetic_energy": "Se 53%, Hf 45%", "motion": "stretches Hf–Se"}, {"frequency_cm-1": 259, "symmetry": "A2u (∥ c)", "relative_intensity": 3, "raman_active": false, "kinetic_energy": "Zr 61%, Se 38%", "motion": "stretches Zr–Se"}, {"frequency_cm-1": 267, "symmetry": "A1g", "relative_intensity": null, "raman_active": true, "kinetic_energy": "Zr 63%, Se 37%", "motion": "stretches Zr–Se"}]}, "structure": {"cell": {"a": 3.776, "c": 18.574}, "sites": [["Hf", "1a", 0, 0, 0], ["Zr", "2c", 0, 0, 0.3333], ["Se", "2d", "1/3", "2/3", 0.0834], ["Se", "2d", "1/3", "2/3", 0.418], ["Se", "2d", "1/3", "2/3", 0.7515]], "relaxed_in": "r²SCAN+rVV10", "starting_structure": "a calculated one, made by putting other elements into a structure from the Materials Project or the Crystallography Open Database and relaxing it with the learned potential PET-OMat"}, "ground_state": {"method": "r²SCAN+rVV10", "program": "dft", "energy_above_hull_meV_per_atom": 1, "magnetic_order": "none"}, "notes_on_the_results": {"notes": ["The Born charges, as means over directions and each element's atoms, are 5.18 for Hf, 5.39 for Zr and −2.66 for Se. A line's dipole needn't follow from the mean Born charges, since their principal values run from 1.95 to 6.80 for Hf, from 1.87 to 7.14 for Zr and from −3.57 to −0.92 for Se.", "The lowest vibration at Γ, at 19 cm⁻¹, is too near zero to tell whether the crystal would distort.", "The remaining notes are on the crystal's structure and ground state.", "The crystal's relaxation moved far from the starting structure.", "At its size, the gap in r²SCAN+rVV10 is typically 20 to 40% too narrow, by our tests, and can be under half the real one."]}, "run_times": {"this_property": ["r²SCAN+rVV10 finite-difference Γ-point phonons with their ground state (9 atoms, 144 k-points): 50 s on 16 vCPUs (AMD EPYC).", "r²SCAN DFPT permittivity and Born charges with their ground state (9 atoms, 144 k-points, 576-point k-mesh for the density and further k-points of its own for the field's response): 5.0 min on 4 vCPUs (Intel Xeon Platinum 8488C).", "Together these used 33 vCPU-minutes."]}}